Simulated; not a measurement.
{"material": "amorphous AlLaO₃ on GaN", "family": "amorphous insulators on GaN and silicon carbide", "design": {"channel": "GaN", "host": "Al", "guest": "La", "share": 0.5, "nitrogen": 0}, "what": "one cell of amorphous AlLaO₃", "formula": "Al21La21O63", "method": "Quenched from the melt with the learned potential PET-MAD, which also gave the vibrations, and relaxed with its cell in r²SCAN (our DFT code). The gap with vibrations is from one snapshot, so its difference from the gap at rest is noisy. A gap is at Γ. It passes over one filled level for every 20 anions, and up to as many empty ones that are spread over fewer than ten atoms. The optical permittivity is from r²SCAN in VASP.", "check_against_measurements": {"summary": "Barriers for holes were compared with 18 photoemission values from three groups, mostly of simple oxides on GaN. A change of insulator within one group's values was 0.63 eV off, against 1.03 eV for predicting no change, but among the metal oxides alone it was hardly better than predicting no change. Barriers for electrons failed the same check (1.6 eV off, no better than no change), and oxynitrides, the interface's own dipole and the other properties are unchecked.", "properties": {"barrier for holes": {"bar": "missed, with an error in a change of 0.63 eV, where 0.5 was allowed and predicting no change gives 1.03", "least_change_taken_as_resolved": "0.65 eV"}}, "failed": {"barrier for electrons": "an error in a change of 1.63 eV, against a bar of 0.50 and 1.60 for predicting no change"}}, "known_limit": "Against 12 measured cases on GaN and SiC, ten of this method's conduction edges were within about 0.8 eV, as often high as low. MgO's was about 3 eV too low, and that of an oxide of Al and Ti 1.5 eV too high. So a change in the barrier for electrons between insulators was no better than predicting none.", "caveats": ["By our own rule, a cell is partly crystallised if its cations' strongest Bragg peak is over half a perfect crystal's. Glassy ones have 0.15 to 0.4 of it, and some lie between.", "The hybrid's gaps of these glasses can miss those of real films by about 2 eV either way. Silica's is 9.9 eV against a measured 8.9 (Afanas'ev and Stesmans, 2000), and MgO's barriers on GaN are 2.3 eV for holes and 0.1 for electrons, against a measured 1.2 and 2.8 (Supardan and colleagues, 2019)."], "quench_ps": 13.8, "partly_crystallised": false, "density_g_cm3": 4.666, "optical_permittivity_zz": 3.313, "gap_ev": {"r2scan": 4.232, "hse06": 5.27, "dielectric_dependent_pbe0": 6.474, "dielectric_dependent_pbe0_with_vibrations": 6.23}, "cations": {"Al": {"anions_around": 4.0, "median_bond_angstrom": 1.766}, "La": {"anions_around": 6.619, "median_bond_angstrom": 2.482}}, "largest_force_left_ev_angstrom": 0.41, "structure_from_learned_potential": {"lattice_angstrom": [[11.663, 0.0, 0.0], [0.0, 11.663, 0.0], [0.0, 0.0, 11.663]], "sites_fractional": [["O", 0.7876, 0.6053, 0.2847], ["La", 0.9855, 0.6965, 0.6771], ["O", 0.9853, 0.7035, 0.1291], ["O", 0.941, 0.7859, 0.4809], ["O", 0.9566, 0.6587, 0.8883], ["O", 0.7847, 0.9359, 0.1747], ["Al", 0.8018, 0.4796, 0.6848], ["Al", 0.6473, 0.8616, 0.1801], ["La", 0.7608, 0.7175, 0.4581], ["Al", 0.3921, 0.0809, 0.0749], ["Al", 0.9933, 0.7648, 0.9903], ["Al", 0.53, 0.8871, 0.4495], ["Al", 0.4568, 0.4334, 0.0681], ["O", 0.7544, 0.5355, 0.8179], ["O", 0.259, 0.1542, 0.0279], ["O", 0.8067, 0.2987, 0.982], ["Al", 0.4985, 0.2327, 0.8784], ["O", 0.5701, 0.4716, 0.1649], ["O", 0.1698, 0.6123, 0.7858], ["La", 0.1729, 0.6391, 0.2146], ["O", 0.9912, 0.4792, 0.1995], ["O", 0.7649, 0.1529, 0.2686], ["La", 0.4347, 0.7314, 0.045], ["Al", 0.8384, 0.0248, 0.2873], ["O", 0.1135, 0.0155, 0.7769], ["O", 0.8347, 0.5863, 0.5855], ["O", 0.4203, 0.7813, 0.4621], ["O", 0.3783, 0.6805, 0.2322], ["O", 0.8039, 0.5598, 0.0574], ["La", 0.9193, 0.458, 0.9376], ["La", 0.976, 0.2463, 0.5775], ["Al", 0.4354, 0.6616, 0.366], ["O", 0.3307, 0.3695, 0.1174], ["La", 0.1307, 0.9903, 0.1617], ["O", 0.638, 0.9367, 0.8163], ["O", 0.8803, 0.865, 0.9733], ["O", 0.3329, 0.7688, 0.8429], ["O", 0.1578, 0.8314, 0.6092], ["Al", 0.8446, 0.9905, 0.0429], ["O", 0.4796, 0.1554, 0.1712], ["La", 0.3566, 0.1541, 0.6199], ["O", 0.7638, 0.1752, 0.5824], ["La", 0.7526, 0.7178, 0.9168], ["La", 0.5239, 0.4281, 0.4894], ["O", 0.3358, 0.9409, 0.0648], ["La", 0.6595, 0.2759, 0.1528], ["O", 0.6283, 0.8592, 0.5607], ["Al", 0.0613, 0.3731, 0.2839], ["O", 0.6757, 0.4043, 0.6423], ["O", 0.4672, 0.5932, 0.664], ["Al", 0.2074, 0.296, 0.0664], ["O", 0.7256, 0.0779, 0.9882], ["O", 0.6379, 0.2187, 0.8055], ["La", 0.552, 0.5056, 0.818], ["O", 0.2377, 0.6432, 0.0351], ["O", 0.1832, 0.4536, 0.3312], ["O", 0.0041, 0.3148, 0.4097], ["O", 0.577, 0.6063, 0.3676], ["O", 0.865, 0.1304, 0.7995], ["O", 0.2638, 0.0685, 0.2796], ["Al", 0.6454, 0.5898, 0.2261], ["O", 0.3575, 0.5588, 0.4456], ["O", 0.3981, 0.2917, 0.7859], ["O", 0.2002, 0.0606, 0.5422], ["O", 0.3934, 0.9822, 0.7175], ["O", 0.4776, 0.0933, 0.939], ["Al", 0.2492, 0.4513, 0.4628], ["La", 0.337, 0.2454, 0.2885], ["Al", 0.1151, 0.9761, 0.633], ["La", 0.2193, 0.4066, 0.7775], ["O", 0.171, 0.8305, 0.2728], ["O", 0.9705, 0.0686, 0.0516], ["Al", 0.6632, 0.255, 0.6578], ["La", 0.287, 0.6673, 0.6237], ["O", 0.9766, 0.0063, 0.5774], ["Al", 0.9446, 0.9315, 0.4493], ["O", 0.919, 0.3932, 0.7227], ["Al", 0.6006, 0.9997, 0.945], ["O", 0.1241, 0.8216, 0.9442], ["O", 0.5988, 0.8798, 0.3188], ["O", 0.7975, 0.9709, 0.426], ["Al", 0.7646, 0.1915, 0.8909], ["La", 0.0401, 0.1631, 0.8817], ["O", 0.5668, 0.7001, 0.8697], ["Al", 0.2082, 0.6992, 0.9015], ["O", 0.8313, 0.7965, 0.7239], ["O", 0.1351, 0.2519, 0.7112], ["O", 0.1873, 0.4972, 0.5901], ["O", 0.9852, 0.9962, 0.3172], ["O", 0.5672, 0.3006, 0.3457], ["O", 0.4574, 0.0195, 0.4614], ["La", 0.5094, 0.8151, 0.722], ["O", 0.1238, 0.3465, 0.9505], ["O", 0.5353, 0.3284, 0.9867], ["O", 0.5759, 0.907, 0.056], ["La", 0.2671, 0.9241, 0.4125], ["La", 0.6317, 0.128, 0.4218], ["Al", 0.8919, 0.5903, 0.1759], ["O", 0.4337, 0.5389, 0.9684], ["O", 0.3365, 0.3282, 0.4814], ["O", 0.1321, 0.2722, 0.1938], ["La", 0.2767, 0.9591, 0.8718], ["O", 0.6308, 0.7151, 0.1434], ["O", 0.5397, 0.2319, 0.5777], ["La", 0.7865, 0.976, 0.6751]]}, "structure_after_r2scan": {"lattice_angstrom": [[11.908, 0.082, 0.54], [0.082, 11.782, -0.126], [0.54, -0.126, 11.42]], "sites_fractional": [["O", 0.7775, 0.6067, 0.2731], ["La", 0.9848, 0.6711, 0.6248], ["O", 0.9668, 0.68, 0.1042], ["O", 0.9557, 0.7523, 0.4366], ["O", 0.937, 0.6614, 0.8578], ["O", 0.7786, 0.9286, 0.1699], ["Al", 0.7821, 0.4772, 0.6676], ["Al", 0.6468, 0.8558, 0.1761], ["La", 0.7606, 0.7273, 0.4514], ["Al", 0.3916, 0.0728, 0.0911], ["Al", 0.9735, 0.7546, 0.9734], ["Al", 0.5291, 0.8881, 0.464], ["Al", 0.4921, 0.4237, 0.0851], ["O", 0.7486, 0.535, 0.8127], ["O", 0.2662, 0.1462, 0.0484], ["O", 0.8396, 0.2869, 0.9326], ["Al", 0.5186, 0.2337, 0.8933], ["O", 0.6021, 0.4628, 0.1736], ["O", 0.1864, 0.5785, 0.8298], ["La", 0.1526, 0.6714, 0.2494], ["O", 0.005, 0.5228, 0.2636], ["O", 0.7766, 0.143, 0.2618], ["La", 0.4357, 0.7384, 0.0587], ["Al", 0.8236, 0.003, 0.2955], ["O", 0.1222, 0.014, 0.7682], ["O", 0.8103, 0.5805, 0.5651], ["O", 0.4169, 0.7916, 0.4924], ["O", 0.3606, 0.7293, 0.2659], ["O", 0.8594, 0.4599, 0.0885], ["La", 0.9286, 0.4695, 0.89], ["La", 0.966, 0.2422, 0.5692], ["Al", 0.4256, 0.6791, 0.3845], ["O", 0.3647, 0.3493, 0.1085], ["La", 0.0588, 0.1366, 0.2188], ["O", 0.6487, 0.943, 0.8125], ["O", 0.8732, 0.8634, 0.959], ["O", 0.3233, 0.7698, 0.8559], ["O", 0.1327, 0.7999, 0.6371], ["Al", 0.8503, 0.9899, 0.0388], ["O", 0.4395, 0.106, 0.2284], ["La", 0.3462, 0.1324, 0.6303], ["O", 0.7671, 0.1818, 0.5603], ["La", 0.7481, 0.7471, 0.8523], ["La", 0.5035, 0.4312, 0.5042], ["O", 0.3437, 0.9325, 0.0832], ["La", 0.7401, 0.3105, 0.1182], ["O", 0.6195, 0.8547, 0.5697], ["Al", 0.0746, 0.399, 0.2909], ["O", 0.6595, 0.4002, 0.642], ["O", 0.4144, 0.5234, 0.6853], ["Al", 0.2409, 0.2965, 0.0472], ["O", 0.7431, 0.0806, 0.9765], ["O", 0.6469, 0.2045, 0.7927], ["La", 0.5432, 0.5075, 0.8256], ["O", 0.2456, 0.6627, 0.0698], ["O", 0.1929, 0.4598, 0.346], ["O", 0.0105, 0.289, 0.3718], ["O", 0.5614, 0.6152, 0.3737], ["O", 0.883, 0.1263, 0.7551], ["O", 0.2124, 0.1126, 0.3139], ["Al", 0.6398, 0.5935, 0.2346], ["O", 0.3475, 0.5752, 0.4604], ["O", 0.4154, 0.2983, 0.8194], ["O", 0.2379, 0.0062, 0.5432], ["O", 0.3766, 0.0072, 0.7751], ["O", 0.5014, 0.1057, 0.9737], ["Al", 0.2405, 0.4748, 0.482], ["La", 0.3232, 0.27, 0.3017], ["Al", 0.1217, 0.9498, 0.6257], ["La", 0.2484, 0.3994, 0.7553], ["O", 0.1444, 0.8472, 0.3459], ["O", 0.9708, 0.0732, 0.0404], ["Al", 0.6533, 0.249, 0.6398], ["La", 0.2852, 0.6793, 0.6534], ["O", 0.0017, 0.9767, 0.5452], ["Al", 0.0069, 0.8916, 0.4097], ["O", 0.9064, 0.4005, 0.6868], ["Al", 0.6162, 0.0064, 0.9512], ["O", 0.1105, 0.7984, 0.9453], ["O", 0.5878, 0.8879, 0.3188], ["O", 0.7918, 0.9388, 0.4298], ["Al", 0.7773, 0.1787, 0.8567], ["La", 0.042, 0.172, 0.8601], ["O", 0.5578, 0.7063, 0.8468], ["Al", 0.2113, 0.6864, 0.9289], ["O", 0.8292, 0.7949, 0.6732], ["O", 0.1247, 0.2542, 0.6886], ["O", 0.1556, 0.5377, 0.5974], ["O", 0.9702, 0.977, 0.291], ["O", 0.5127, 0.3089, 0.3408], ["O", 0.4633, 0.0218, 0.4821], ["La", 0.4952, 0.8543, 0.7398], ["O", 0.16, 0.3257, 0.9299], ["O", 0.5799, 0.33, 0.9895], ["O", 0.5867, 0.9028, 0.0518], ["La", 0.3085, 0.9448, 0.3461], ["La", 0.5896, 0.1392, 0.3711], ["Al", 0.8992, 0.571, 0.1825], ["O", 0.4626, 0.5435, 0.0093], ["O", 0.3141, 0.3502, 0.5161], ["O", 0.1425, 0.3187, 0.1719], ["La", 0.233, 0.9523, 0.9171], ["O", 0.6222, 0.7108, 0.1461], ["O", 0.5311, 0.2281, 0.5694], ["La", 0.7926, 0.982, 0.6284]]}, "run_times": ["r²SCAN and HSE06 on the channel's crystal in our DFT code (4 atoms): 11 s on 16 vCPUs (Intel Xeon).", "melt, quench and vibrations of the glass with PET-MAD, 6 runs (105 atoms): 854 to 948 s each on 4 vCPUs (Intel Xeon).", "r²SCAN relaxation of the glass in our DFT code, 6 runs (105 atoms): 147 to 746 s each on 16 vCPUs (AMD EPYC, Intel Xeon).", "levels of the glass in our DFT code, once with HSE06 and twice with dielectric-dependent PBE0, 6 runs (105 atoms): 318 to 396 s each on 16 vCPUs (AMD EPYC, Intel Xeon).", "melt and quench of the insulator on the channel with PET-MAD, 10 runs (287 atoms): 740 to 1,982 s each on 16 vCPUs (AMD EPYC, Intel Xeon).", "r²SCAN relaxation of the stack in our DFT code, 10 runs (377 atoms): 359 to 1,280 s each on 16 vCPUs (AMD EPYC, Intel Xeon)."]}